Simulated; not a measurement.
{"formula": "Nb5Rh4Cu", "space_group": "P4/mmm", "property": "electric field gradients and quadrupole couplings", "method": {"name": "r²SCAN", "program": "dft", "known_error": "In our tests on 74 crystals, 83 quadrupole couplings of various elements lay typically 10% from the measured ones, and within 25% four times in five, though small ones can be far off."}, "notes": ["The gradients are for atoms at rest. Vzz is the tensor's principal value of largest size. A coupling is the size of eQVzz/h, for the isotope's tabulated quadrupole moment Q (Stone, IAEA, INDC(NDS)-0833, 2021). A site's number counts its element's sites in the structure's order."], "structure": {"cell": {"a": 2.838, "c": 19.236}, "sites": [["Nb", "1a", 0, 0, 0], ["Nb", "2g", 0, 0, 0.201], ["Nb", "2g", 0, 0, 0.4011], ["Rh", "2h", 0.5, 0.5, 0.1], ["Rh", "2h", 0.5, 0.5, 0.3011], ["Cu", "1d", 0.5, 0.5, 0.5]], "relaxed_in": "r²SCAN", "starting_structure": "a calculated one from the Alexandria database"}, "values": {"sites": {"Nb1": {"Vzz_1e21_V_per_m2": -0.86, "asymmetry": 0.0, "isotope": "93Nb", "quadrupole_coupling_size_MHz": 6.68, "highest_NQR_line_MHz": 1.11}, "Nb2": {"Vzz_1e21_V_per_m2": -2.24, "asymmetry": 0.0, "isotope": "93Nb", "quadrupole_coupling_size_MHz": 17.3, "highest_NQR_line_MHz": 2.89}, "Nb3": {"Vzz_1e21_V_per_m2": 1.2, "asymmetry": 0.0, "isotope": "93Nb", "quadrupole_coupling_size_MHz": 9.3, "highest_NQR_line_MHz": 1.55}, "Rh1": {"Vzz_1e21_V_per_m2": 3.71, "asymmetry": 0.0}, "Rh2": {"Vzz_1e21_V_per_m2": 4.11, "asymmetry": 0.0}, "Cu": {"Vzz_1e21_V_per_m2": -1.61, "asymmetry": 0.0, "Vzz_axis": "along c", "isotope": "63Cu", "quadrupole_coupling_size_MHz": 8.56, "highest_NQR_line_MHz": 4.28}}}, "ground_state": {"method": "r²SCAN", "program": "dft", "energy_above_hull_meV_per_atom": 50, "magnetic_order": "none"}, "notes_on_the_results": {"notes": ["By Löwdin's projections, Cu's d orbitals hold 9.62 electrons, and dxy + dx²−y² − (dxz + dyz)/2 − dz² is +0.04, with z along the axis of Vzz. These counts move charge from anions to cations, so they compare only between sites with like neighbours, and to about 0.03 electron. A positive imbalance makes Vzz more positive, but uneven p orbitals, which aren't counted, often outweigh it.", "At Nb1, Nb2, Nb3, Rh1 and Rh2, a coarser mesh of k-points may change the gradient by up to a quarter, or by 0.04 × 10²¹ V/m² where it is small."]}, "run_times": {"this_property": ["r²SCAN single point with electric field gradients, 2 runs (10 atoms): 15 s (1,296 k-points) and 18 s (2,400 k-points) on 16 vCPUs (AMD EPYC).", "r²SCAN single point (10 atoms, 576 k-points): 21 s on 4 vCPUs (AMD EPYC).", "Together these used 10 vCPU-minutes."]}}